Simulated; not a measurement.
{"title": "Electromigration: the electrons' wind on dissolved Mn as it jumps into a vacancy of Ag", "method": "Plane-wave PAW DFT, at 570 eV with a Fermi–Dirac smearing of 0.1 eV and no spin–orbit coupling, in a cell of 64 sites at the cold lattice. r²SCAN relaxed this named jump's ends, from shaken starts, and its path, by a nudged elastic band of five images, and searched its start and top for lower electronic states. Other routes through the crystal weren't searched here. On a spline through that band, and with no further relaxation, 19 images (half of them by symmetry) gave self-consistent Hamiltonians on 5×5×5 k-points, which the program projected on s, p and d orbitals on 2×2×2. The highest energy is that of a parabola through the top three. The wind is from our own script, and not from that program. It sets each Hamiltonian into the infinite crystal, solves for the scattered waves at the Fermi level (broadened by 0.06 eV) to all orders, fills them as a current would with one relaxation time for all, in both spins, and sums their work on the atom and its yielding neighbours. Between images it interpolates the Hamiltonians by a cubic, and takes more points of that wherever the force peaks. PBEsol and RPBE take the same path, scaled to each one's own volume of the crystal, and start from the same spin state. This is a jump in the bulk, whereas atoms in a thin line mostly move along its boundaries and faces.", "our tests": "From cells of 64 sites to ones of 108 or 125, r²SCAN's K changed by 1 to 11% for the own atoms of Al, Cu and Mo, by 9 µΩ·cm (over half of a value near zero) for Rh's, and by 40% for Ni in NiAl. From about 100 sites to twice as many, it changed by 7% for that jump and by 4% for one of Al in CuAl2. Twice as many images changed it by 2% or less for Mn in Cu and Nb in Al3Nb, by 3 and 12 µΩ·cm (17% and nearly all, of values near zero) for Ir in IrAl and Rh in RhSi, and by 6 to 48% for Co in Cu, Rh, Ir, W and Co2Si, whose electronic state seems to switch on the way. A band of 11 images changed it by at most 5% in five crooked jumps, and twice the broadening raised Mo's by 11%. On unrelaxed jumps in PBEsol, a rough second route through the program's own linear response gave the force at the top within about 15% in Cu and Al and 35% in Mo. The single relaxation time is untested, and matters most where electrons and holes nearly cancel.", "lab check": "This method missed its lab check. Against 14 firmly measured effective charges times resistivities, nearly all in noble or simple metals, the main method had the wrong sign in 1 (sodium, whose cold cell distorted), and erred by a factor of 1.7 on average, with a wrong sign counted as tenfold. Against 14 less certain ones it had the wrong sign in 4, and the factor was 3.3. In transition metals its sign was wrong in 3 of 4. Most measurements include the direct force, and laboratories differ severalfold. We found none for Ru, Mo, Rh, Ir, W or a compound.", "host": {"formula": "Ag", "structure": "fcc", "space group": "Fm-3m (225)", "a, b and c in r²SCAN, Å": [4.105, 4.105, 4.105]}, "jump": {"sites": "from the Ag site to another", "length, Å": 2.9, "in units of a, b and c": [0.0, 0.5, 0.5]}, "result": {"about": "K is the current's work over the whole jump, divided by the jump's length, the charge e and the current density. It's negative where the atom is pushed along the electrons' flow, towards the anode, and K over the metal's resistivity is the wind's part of this jump's effective charge Z*. The field's direct force isn't in it. An element's measured Z* combines all the jumps that carry it through the crystal, and a solute's also has the flow of vacancies around it.", "the wind's coefficient K, in µΩ·cm, for a current along the jump": {"r²SCAN": -74, "PBEsol": -84, "RPBE": -95}, "K with the Fermi level 0.05 eV lower and higher, in r²SCAN": [-72, -76], "direction": "As calculated, with the current along the jump, the wind pushes it along the electrons' flow in each method, and their range is 25% of their mean.", "the size of its mean force at 10 MA/cm², in r²SCAN, eV/µm": 0.074, "the highest energy over the start, with no current, eV": {"r²SCAN": 0.52, "PBEsol": 0.65, "RPBE": 0.51}, "rates": {"about": "The common logarithm of (kT/h) exp(−E/kT), per second, for this jump once the vacancy is there, with the highest energy as E. The prefactor is assumed, so it may be a power of ten or two off. In our tests, larger cells changed such barriers by up to 7%, or by up to about 2.5 powers of ten at 105 °C.", "105 °C": {"r²SCAN": 6.0, "PBEsol": 4.2, "RPBE": 6.1}, "400 °C": {"r²SCAN": 9.3, "PBEsol": 8.3, "RPBE": 9.3}}}, "along the path, in r²SCAN": {"the atom's progress along the jump at each image, Å": [0.03, 0.16, 0.3, 0.44, 0.6, 0.77, 0.94, 1.11, 1.28, 1.45, 1.62, 1.79, 1.96, 2.14, 2.3, 2.46, 2.6, 2.74, 2.87], "energy at each image, eV": [0.0, 0.02, 0.06, 0.13, 0.22, 0.31, 0.4, 0.46, 0.51, 0.52, 0.51, 0.46, 0.4, 0.31, 0.22, 0.13, 0.06, 0.02, 0.0], "K in each stretch between images, µΩ·cm": [-83, -78, -74, -72, -72, -74, -76, -78, -79, -79, -78, -76, -74, -72, -72, -75, -77, -82], "its nearest atoms in r²SCAN, Å": {"at the start": ["4 Ag at 2.85", "1 Ag at 2.87", "1 Ag at 2.88", "4 Ag at 2.90", "1 Ag at 2.92"], "at the top": ["4 Ag at 2.66", "4 Ag at 3.11"]}, "its moment at each image, μB": [4.4, 4.5, 4.5, 4.5, 4.5, 4.5, 4.5, 4.5, 4.5, 4.5, 4.5, 4.5, 4.5, 4.5, 4.5, 4.5, 4.5, 4.5, 4.4], "the whole defect's resistivity, µΩ·cm per at.%": {"by our script, with Ziman's formula, along the jump": {"at the start": 2.98, "at the middle image": 2.51}, "at the start, as a mean over directions": {"by that formula": 3.24, "by the program's own solver, in r²SCAN": 3.12}}}, "series": ["The electrons' wind on dissolved Mn in conductors for wiring", "The electrons' wind on atoms that jump 2.90 Å into a vacancy of Ag"], "structures, in r²SCAN": {"crystal": {"primitive vectors, Å": [[0.0, 2.0523, 2.0523], [2.0523, 0.0, 2.0523], [2.0523, 2.0523, 0.0]], "atoms, Å": ["Ag 0 0 0"], "supercell, in primitive vectors": [[4, 0, 0], [0, 4, 0], [0, 0, 4]]}, "the jump's two sites, Å": [[0.0, 0.0, 0.0], [0.0, 2.0523, 2.0523]], "the atom and its nearest at the start, from its first site": ["Mn 0 0.023 0.024", "Ag -2.017 0.029 2.041", "Ag 2.018 2.039 0.03", "Ag 2.017 0.026 2.042", "Ag -2.015 2.043 0.028", "Ag 0 -2.025 2.042", "Ag 0.002 2.041 -2.024", "Ag -2.042 -2.037 0.002", "Ag 2.042 0.003 -2.036", "Ag 2.041 -2.037 0.004", "Ag -2.04 0.003 -2.038", "Ag 0 -2.038 -2.039", "Ag 0 0.03 4.075", "Ag 0.002 4.076 0.03", "Ag -4.101 0.003 0.002", "Ag 4.102 0.004 0.006", "Ag -0.003 -4.104 0.003", "Ag 0.001 0.003 -4.104"], "the atom and its nearest at the top, from its first site": ["Mn 0 1.026 1.026", "Ag 2.209 2.068 -0.016", "Ag 2.206 -0.02 2.071", "Ag -2.209 -0.016 2.069", "Ag -2.207 2.073 -0.019", "Ag 0.002 1.989 -1.927", "Ag -0.002 0.063 3.979", "Ag 0.002 3.98 0.062", "Ag -0.002 -1.928 1.99", "Ag -2.035 0.009 -2.001", "Ag -2.036 2.045 4.051", "Ag 2.036 0.007 -1.999", "Ag -2.037 -1.999 0.007", "Ag 2.037 4.052 2.045", "Ag 2.035 2.043 4.053", "Ag -2.035 4.053 2.045", "Ag 2.035 -2.001 0.008", "Ag 0 4.064 4.064", "Ag 0 -2.011 -2.012"]}, "run_times": ["r²SCAN relaxation of the perfect crystal (1 atoms): 7 s on 8 vCPUs (AMD EPYC).", "r²SCAN relaxations and nudged elastic band in the DFT code (63 atoms): 8,881 s on 16 vCPUs (Intel Xeon).", "r²SCAN single points along a jump, with their models in local orbitals, in the DFT code (63 atoms): 3,221 s on 16 vCPUs (AMD EPYC).", "PBEsol stresses of the perfect crystal, for its volume, in the DFT code (1 atoms): 8 s on 8 vCPUs (AMD EPYC).", "PBEsol single points along a jump, with their models in local orbitals, in the DFT code (63 atoms): 3,828 s on 16 vCPUs (Intel Xeon 6975P-C).", "RPBE stresses of the perfect crystal, for its volume, in the DFT code (1 atoms): 8 s on 8 vCPUs (AMD EPYC).", "RPBE single points along a jump, with their models in local orbitals, in the DFT code (63 atoms): 3,640 s on 16 vCPUs (AMD EPYC).", "r²SCAN residual resistivity in the DFT code (63 atoms): 732 s on 16 vCPUs (AMD EPYC 9755)."]}